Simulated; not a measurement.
{"formula": "Ra3MnTa2O9", "space_group": "P-3m1", "property": "orbital make-up of the electronic states", "method": {"name": "r²SCAN+U (U = 1.7 eV on Mn), with Löwdin's projections of the states", "program": "our DFT code", "known_error": "In our tests on eleven compounds of Cr to Ni, VASP's U, which acts on other orbitals than our DFT code's, gave the d states 1 to 9 points more of the valence edge, in one made the lowest empty state another band's, and moved the d states' centre up by up to 0.4 eV and the anion's p down by up to 0.6 in the five where those were compared, while another choice of orbitals often changes a share by 10 to 60% of itself."}, "notes": ["Our DFT code projects the states on free atoms' orbitals, made orthogonal by Löwdin's method, and our own script averages over energy, so counts and shares are approximate.", "A shell's centre is the mean energy of the middle 80% of its filled states, over all its element's atoms, and its marks are the means around their 10% and 90% points. Its count includes its share of the bonds, so a formally empty shell has one too.", "What a shell has below the lowest energy that is counted, as in the 2s bands of N, O and F, is left out, so its count can be short.", "Energies are from the valence-band top, and states are counted down to −12 eV. A shell may have gaps between its marks, so its centre is a mean and needn't be a level. Weight in a distant band can pull a mark far out, and the centre too.", "The U lowers the filled states of the shell that it acts on and raises the empty ones, so these figures depend on its size.", "The shares of the highest filled and the lowest empty state are means over any states that are degenerate with them. Those within 0.3 eV can differ, since a flatter band nearby can outweigh that state.", "The rest of the states lies in shells that aren't named, such as most elements' outer s, or in no orbital, as between the atoms. Most metals' empty p shells aren't projected on, so their neighbours' counts and shares take in part of that weight.", "The empty d shell of Ra is projected on for the shares, and not for the counts.", "The d shell of Ra is wide enough to take in part of the neighbours' states, so its weight in the filled states can be too high.", "These states are calculated without spin–orbit coupling, which would split Ta 5d.", "The remaining notes are on the crystal's structure and ground state.", "Nearly all the compounds of Ra from which the hull is built are copies of like elements' compounds, so a missing competing phase is likelier than usual.", "In our tests on oxides of divalent Mn or Ni, the gap in r²SCAN with a U was mostly too narrow, by up to 1.8 eV.", "r²SCAN+U can choose the wrong magnetic order, or give one to a crystal that really has none."], "structure": {"cell": {"a": 5.902, "c": 7.262}, "sites": [["Ra", "1a", 0, 0, 0], ["Ra", "2d", "1/3", "2/3", 0.337], ["Mn", "1b", 0, 0, 0.5], ["Ta", "2d", "1/3", "2/3", 0.828], ["O", "3e", 0.5, 0, 0], ["O", "6i", 0.1757, 0.8243, 0.6817]], "relaxed_in": "r²SCAN+U (U = 1.7 eV on Mn)", "starting_structure": "a guess, made by putting other elements into another crystal's structure, with its cell estimated from like compounds, by learned potentials and a fit to DFT's volumes"}, "values": {"filled_shells": {"Mn 3d": {"electrons_per_atom": 5.2, "centre_eV": -2.17, "lower_mark_eV": -4.3, "upper_mark_eV": -0.1}, "Ta 5d": {"electrons_per_atom": 2.4, "centre_eV": -4.05, "lower_mark_eV": -6.2, "upper_mark_eV": -2.8}, "O 2p": {"electrons_per_atom": 5.1, "centre_eV": -2.71, "lower_mark_eV": -4.9, "upper_mark_eV": -1.2}}, "shares_within_0.3_eV_of_the_valence_band_top_percent": {"Mn 3d": 51, "O 2p": 40, "Ta 5d": 3, "the rest": 5}, "shares_within_0.3_eV_of_the_conduction_band_bottom_percent": {"Ta 5d": 68, "O 2p": 13, "Ra 6d": 7, "Mn 3d": 7, "the rest": 4}, "shares_of_the_highest_filled_state_percent": {"Mn 3d": 48, "O 2p": 47, "Ta 5d": 1, "the rest": 4}, "shares_of_the_lowest_empty_state_percent": {"Ta 5d": 65, "O 2p": 13, "Mn 3d": 8, "Ra 6d": 7, "the rest": 6}}, "ground_state": {"method": "r²SCAN+U", "program": "our DFT code", "energy_above_hull_meV_per_atom": 0, "magnetic_order": "antiferromagnetic"}, "run_times": {"this_property": ["Our DFT code, r²SCAN+U single point with density of states, 2 runs (30 atoms, 60 k-points, 480-point k-mesh for the density of states, spin-polarised): 4.7 to 5.6 min each on 16 vCPUs (Intel Xeon).", "Of these, the runs added for the analysis of the shells (methods run: r²SCAN+U) used 76 vCPU-minutes.", "Of these, the runs added for the analysis of the band edges (methods run: r²SCAN+U) used 90 vCPU-minutes.", "A calculation may also rest on runs that weren't added for it."]}}